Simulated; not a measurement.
{"property": "capture of carriers at a defect's level", "host": "wurtzite GaN", "formula": "GaN", "space_group": "P6_3mc", "defect": "In on a site of Ga next to a vacancy of Ga", "symbol": "In_Ga–v_Ga", "level": "(-1/-2)", "series": ["Capture at the levels of In_Ga–v_Ga in wurtzite GaN", "Capture at the (-1/-2) level of In_Ga in wurtzite GaN, alone and with a neighbouring defect", "Capture at the (-1/-2) level of v_Ga in wurtzite GaN, alone and with a neighbouring defect"], "method": "Every value is calculated by DFT, and not measured, in our plane-wave PAW DFT code. Each is under its method's name: the screened hybrid HSE06; DD-r²SCAN, which is r²SCAN with a share of 1/ε∞ = 0.184 of unscreened exact exchange; the middle-range hybrid HISS; or plain r²SCAN, whose gap is too narrow. The cell has 156 sites, on r²SCAN's lattice, with one mean-value k-point and smooth cutoffs centred on 480 eV (HSE06 and HISS) and 510 eV (DD-r²SCAN and r²SCAN). Each charge's start came from a search of many sites, shapes and spins in r²SCAN and HSE06, on an earlier build. HSE06 relaxed those starts. To find two states that a downhill path joins, one charge's structure is then given the other charge and relaxed. Each method relaxed both states at those spins, and followed each along the line through the minima, with closed shells kept unpolarised. Lower electronic states were searched for at both minima's structures, and not at the other points. The points take a looser SCF tolerance than the default, which moved a test's energy by under 0.2 meV. Where the carrier leaves its orbital on the defect, the difference of the two curves is extended as a straight line. Levels have Kumagai and Oba's correction (Phys. Rev. B 89, 195205), and count from that method's own band edges. The ions beyond the cell are added, as a second vibration that a point charge displaces, to the relaxation energies, Huang–Rhys factors, light, barriers and cross-sections. Cross-sections follow Alkauskas, Yan and Van de Walle (Phys. Rev. B 90, 075202), on each method's anharmonic curves. All take HSE06's electron–phonon coupling with the bands within 26 meV of the edge, uncorrected for the cell's charge, and a point charge's Sommerfeld factor at HSE06's harmonic mean mass. That analysis is by our own code. There is no spin–orbit coupling, dispersion term, vibrational entropy or narrowing of the gap by vibrations.", "lab_check": {"result": "This kind missed most of the marks that were set before it was compared with measurements. Only its levels passed. The figures are HSE06's, mostly for Si, Ge and GaN, and no gate oxide or silicon nitride was checked.", "levels": "Passed in HSE06 and DD-r²SCAN, and missed in the other two. 55 of 57 were found, and missed by 0.13 eV on average (10% of the gap), and by up to 0.67. DD-r²SCAN's missed by 0.13, HISS's by 0.18 and r²SCAN's by 0.28. Differences within a host missed by 0.14 eV, which is 90% of their mean size, though those over 0.2 eV had the right sign in 93% of pairs. The only three in oxides (Ga₂O₃ and ZnO) were all about 0.4 eV too shallow (34 to 71% of their depth). HSE06's gaps of GaN and AlN are 8% too narrow, and the other hybrids' 5 to 16% too wide. Oxides' gaps may be further off.", "relaxation_energies": "Missed. 20 were too large by 0.17 eV on average (53% of the measured mean), as an offset and not a factor, and the other hybrids' were larger still. In GaN about 0.07 eV of that comes from how the measured ones are defined. Changes within a host were good to 28%, and those over 0.1 eV had the right sign in 96% of pairs. Ten phonon energies were 37% too low, largely as they leave out the ions beyond the cell.", "light": "Missed. All 16 energies were too low, by 0.45 eV on average (17%; DD-r²SCAN's missed by 12% and HISS's by 11%) and by up to 1.3 in ZnO, though changes over 0.2 eV within a host all had the right sign. Ten widths in GaN were within 11% on average, but their order was unreliable.", "cross_sections": "Missed badly. 30 of 44 got a value. The 16 that release under three times their relaxation energy were off by a median factor of 10, and by up to 10⁵. The other 14 were off by a median factor of about 6,000, and by up to 10¹⁰ or more, nearly all too low, as were all 7 at attractive centres.", "barriers": "Missed. The cross-sections' own had a value for only 11, which missed by 0.02 eV on average, or as much as their size. Of the 16 classical barriers on the curves, 8 were under 0.1 eV, and the rest were 0.12 to 2.3 eV. So a high barrier or a small cross-section here doesn't show that the real capture is slow."}, "known_error": "A random sample, of 69 levels of 25 defects, was repeated in HSE06 in a cell about twice as large, at one k-point. In gaps over 2 eV the levels moved by 0.3% of the gap on average, the relaxation energies by 1.5% of their mean and the barriers by 5% of theirs. In narrower gaps those were 1.3%, 7% and 27%, the last mostly in a few cases. Cross-sections typically moved under twofold, but at worst by over 10⁵ (in Ge). By the later, fuller set of those repeats, about one in nine distances between the minima, and one in seven Huang–Rhys factors, moved by 10% or more. Searching 26 crossings in all coordinates changed their barriers by about 20% of their mean, and lowered 5 by over 0.1 eV. In a small cell, VASP's HSE06 repeated 172 sums of the two relaxation energies to 0.3% of their mean in the wider gaps, and to 0.5% in the narrower. In one more it ended in another electronic state, and was 55% higher. A barrier that rests on an extended curve is rough. Searching 61 defects again, with three times the random moves, found a lower state at 7 of their 183 stable charges (4%).", "definitions": "Q is the mass-weighted distance along the straight line from the higher charge's minimum (x = 0) to the lower's (x = 1). A charge's relaxation energy is its energy at the other's structure above its own minimum. Its phonon energy is from the cell's curvature along Q about that minimum, and its Huang–Rhys factor counts the phonons in its relaxation. A barrier on the curves is the least classical energy at which the two states meet, with the carrier at its band's edge. Tunnelling or a crossing off the line can make a real activation energy far lower, and a repulsive centre's field adds to it. Marcus's is (released − λ)²/4λ, for the mean relaxation energy λ, where the two are within twofold. A capture is inverted if it releases more than the final charge's relaxation energy. Light's energies are vertical ones, between the level and that band's edge. They're given where they lie in the gap and both charges keep the carrier on the defect, and don't show that it glows. A width is at half height, for a Gaussian. It takes one vibration along the line for all those in the cell, and so is narrower than they would give wherever soft and stiff ones both take part. A cross-section is for direct capture by many phonons alone, into one final structure, and is the coefficient over √(3kT/m), with the density-of-states mass. It leaves out capture through excited or hydrogen-like states, other vibrations, Auger capture and light, so a real one can be far larger. The carrier is taken to be in its band, though many oxides trap holes by themselves. A host's atom between the sites, with an empty site beside it, has sometimes just swung aside by about 1 Å, with its bonds whole. A small v is a vacancy.", "notes_with_values_in_HSE06_unless_they_name_another_method": ["Some of these results are doubtful; see the notes after them."], "band_gap_eV": {"HSE06": 3.21, "DD-r²SCAN": 3.69, "HISS": 4.06, "r²SCAN": 2.36}, "level_above_valence_band_eV": {"HSE06": 1.87, "DD-r²SCAN": 2.16, "HISS": 2.3, "r²SCAN": 1.4}, "distance_between_the_minima_u½Å": {"HSE06": 1.64, "DD-r²SCAN": 1.68, "HISS": 1.73, "r²SCAN": 1.38}, "longest_move_of_an_atom_Å": {"HSE06": 0.1, "DD-r²SCAN": 0.1, "HISS": 0.11, "r²SCAN": 0.08}, "part_of_each_relaxation_energy_from_ions_beyond_the_cell_eV": 0.14, "states": [{"charge": -1, "net_spin_μB": 2, "structure_in_HSE06": "One In lies on a 4-fold site of Ga, with 4 N at 2.04 to 2.19 Å. A 4-fold site of Ga is empty, 2.99 Å from the In.", "relaxation_energy_eV": {"HSE06": 0.52, "DD-r²SCAN": 0.58, "HISS": 0.69, "r²SCAN": 0.37}, "phonon_energy_meV": {"HSE06": 36, "DD-r²SCAN": 37, "HISS": 39, "r²SCAN": 33}, "Huang_Rhys_factor": {"HSE06": 12.0, "DD-r²SCAN": 13.0, "HISS": 16.0, "r²SCAN": 8.3}}, {"charge": -2, "net_spin_μB": 1, "structure_in_HSE06": "One In lies on a 4-fold site of Ga, with 4 N at 2.02 to 2.20 Å. A 4-fold site of Ga is empty, 3.01 Å from the In.", "relaxation_energy_eV": {"HSE06": 0.58, "DD-r²SCAN": 0.64, "HISS": 0.73, "r²SCAN": 0.37}, "phonon_energy_meV": {"HSE06": 39, "DD-r²SCAN": 40, "HISS": 42, "r²SCAN": 38}, "Huang_Rhys_factor": {"HSE06": 13.0, "DD-r²SCAN": 14.0, "HISS": 16.0, "r²SCAN": 7.5}}], "electron_capture": {"reaction": "In_Ga–v_Ga(-1) + e⁻ → In_Ga–v_Ga(-2)", "centre": "repulsive", "energy_released_eV": {"HSE06": 1.34, "DD-r²SCAN": 1.53, "HISS": 1.76, "r²SCAN": 0.97}, "barrier_rests_on_an_extended_curve_in": "HSE06, DD-r²SCAN and HISS", "Marcus's_barrier_eV": {"HSE06": 0.29, "DD-r²SCAN": 0.35, "HISS": 0.39, "r²SCAN": 0.25}, "emitted_light_eV": {"HSE06": 0.77, "DD-r²SCAN": 0.89, "HISS": 1.03, "r²SCAN": 0.6}, "its_width_at_0_K_eV": {"DD-r²SCAN": 0.41, "HISS": 0.45, "r²SCAN": 0.31}, "absorbed_light_that_frees_the_carrier_eV": {"HSE06": 1.86, "DD-r²SCAN": 2.11, "HISS": 2.45, "r²SCAN": 1.34}, "doubts_on_the_cross_section": "The coupling along the line is very weak, as it is where symmetry forbids it, so other vibrations, or a band just past the edge, may carry the capture.", "direct_multiphonon_cross_section_at_300_K_cm²": {"HSE06": 1.4e-21, "DD-r²SCAN": 2.6e-22, "HISS": 7.8e-23, "r²SCAN": 3.9e-22}, "its_range_among_the_hybrids_in_decades": 1.3, "in_HSE06": {"coupling_eV_per_u½Å": 0.0012, "coupling_taken_at": "In_Ga–v_Ga(-2)", "Sommerfeld_factor_at_300_K": 0.034, "coefficient_at_300_K_cm³_per_s": 3.6e-14, "cross_section_cm²": {"150 K": 2e-22, "450 K": 5.3e-21}, "its_activation_energy_near_300_K_eV": 0.08}}, "hole_capture": {"reaction": "In_Ga–v_Ga(-2) + h⁺ → In_Ga–v_Ga(-1)", "centre": "attractive", "energy_released_eV": {"HSE06": 1.87, "DD-r²SCAN": 2.16, "HISS": 2.3, "r²SCAN": 1.4}, "barrier_rests_on_an_extended_curve_in": "HSE06, DD-r²SCAN, HISS and r²SCAN", "Marcus's_barrier_eV": {"HSE06": 0.79, "DD-r²SCAN": 0.99, "HISS": 0.89, "r²SCAN": 0.72}, "emitted_light_eV": {"HSE06": 1.35, "DD-r²SCAN": 1.58, "HISS": 1.61, "r²SCAN": 1.03}, "its_width_at_0_K_eV": {"HSE06": 0.34, "DD-r²SCAN": 0.37, "HISS": 0.43, "r²SCAN": 0.31}, "absorbed_light_that_frees_the_carrier_eV": {"HSE06": 2.45, "DD-r²SCAN": 2.8, "HISS": 3.03, "r²SCAN": 1.76}, "doubts_on_the_cross_section": "In HSE06 the capture releases over three times its relaxation energy, where one vibration gives far too little, and other routes usually take over. An attractive centre often captures much faster through its hydrogen-like states.", "direct_multiphonon_cross_section_at_300_K_cm²": {"HSE06": 1.6e-21, "DD-r²SCAN": 6.8e-23, "HISS": 1.5e-21, "r²SCAN": 2.3e-19}, "its_range_among_the_hybrids_in_decades": 1.4, "in_HSE06": {"coupling_eV_per_u½Å": 0.067, "coupling_taken_at": "In_Ga–v_Ga(-2)", "Sommerfeld_factor_at_300_K": 23.0, "coefficient_at_300_K_cm³_per_s": 1.6e-14, "cross_section_cm²": {"150 K": 6.7e-22, "450 K": 7.6e-21}, "its_activation_energy_near_300_K_eV": 0.07}}, "agreement_between_methods": {"the_level_lies": {"in the gap's upper half": "HSE06, DD-r²SCAN, HISS and r²SCAN"}, "the_lower_barrier_on_the_curves_is": {"the electron's": "HSE06, DD-r²SCAN, HISS and r²SCAN"}, "the_electron's_capture_is": {"inverted": "HSE06, DD-r²SCAN, HISS and r²SCAN"}, "the_hole's_capture_is": {"inverted": "HSE06, DD-r²SCAN, HISS and r²SCAN"}, "range_of_λ_among_the_hybrids_as_percent_of_its_mean": 26}, "atoms_in_HSE06": {"orbital_that_takes_the_carrier": "By Löwdin's projections at x = 0.5 and one k-point, which can make like atoms differ, it has 64% on N6 (mostly p) and 10% on N1 (mostly p), and 4% on the half of the atoms that is furthest from the defect.", "bonds_and_near_distances_that_change_most_Å_from_-1_to_-2": ["Ga1–N6 1.933 → 1.848", "N6–Ga3 1.922 → 1.846", "N6–Ga2 1.923 → 1.850", "N1–N2 3.426 → 3.491", "N6–N7 3.612 → 3.549", "N1–N7 3.312 → 3.368", "N8–Ga1 1.924 → 1.966", "Ga2–N10 1.959 → 1.995", "Ga3–N9 1.929 → 1.963"], "shortest_distances_between_a_vacancy's_neighbours_Å": ["N–N 3.31 → 3.32 (3.18 in the perfect crystal)", "N–N 3.31 → 3.37 (3.18 in the perfect crystal)", "N–N 3.43 → 3.49 (3.18 in the perfect crystal)", "N–N 3.54 → 3.51 (3.18 in the perfect crystal)", "N–N 3.55 → 3.58 (3.18 in the perfect crystal)", "N–N 3.61 → 3.55 (3.18 in the perfect crystal)"], "columns": "atom | place at x = 0, in Å from the defect's middle | move to x = 1, in Å | moments at x = 0 and 1, in μB | Bader charges likewise", "nearest_atoms": ["In1 | 0.75 -0.43 1.22 | 0.01 -0.01 0.01 | 0.01 0.00 | 1.59 1.59", "N1 | -0.96 0.56 0.72 | 0.01 -0.03 0.07 | 0.09 0.03 | -1.57 -1.61", "N2 | 0.98 -0.56 -1.87 | 0.02 -0.03 0.00 | 0.04 0.01 | -1.66 -1.67", "N3 | 0.84 -2.48 0.68 | 0.00 -0.01 0.00 | 0.00 0.00 | -1.67 -1.68", "N4 | 2.56 0.51 0.68 | 0.00 0.00 0.00 | 0.00 0.00 | -1.67 -1.68", "N5 | 0.83 -0.48 3.41 | 0.01 -0.01 0.01 | 0.00 0.00 | -1.68 -1.69", "N6 | -0.76 2.52 -1.93 | -0.01 -0.08 0.01 | 0.74 0.01 | -1.22 -1.66", "N7 | -2.57 -0.60 -1.94 | -0.01 -0.01 -0.01 | 0.73 0.74 | -1.23 -1.22", "Ga1 | -0.74 2.25 -3.85 | 0.00 0.02 0.09 | 0.03 0.00 | 1.70 1.68", "Ga2 | 0.89 3.18 -1.19 | -0.09 -0.04 -0.04 | 0.02 0.00 | 1.70 1.69", "Ga3 | -2.39 3.20 -1.18 | 0.08 -0.03 -0.04 | 0.02 0.00 | 1.70 1.69", "N8 | -0.74 0.43 -4.44 | 0.00 0.01 -0.01 | 0.01 0.01 | -1.67 -1.68", "N9 | -2.39 3.24 0.75 | 0.00 0.00 -0.01 | 0.00 0.00 | -1.69 -1.69", "N10 | 0.85 5.03 -1.85 | 0.02 0.02 0.01 | 0.03 0.00 | -1.68 -1.69"]}, "curves_in_HSE06": {"columns": "x | Q in u½Å | the cell's energy in eV above its own minimum, of In_Ga–v_Ga(-1) | of In_Ga–v_Ga(-2). Brackets mark a point that the curve leaves out, as one charge's electrons are changing their state there or before it, and a dash one that wasn't obtained.", "points": ["-2.57 | -4.22 | 2.586 | –", "-1.86 | -3.06 | 1.390 | –", "-1.21 | -1.99 | 0.596 | –", "-0.59 | -0.97 | 0.142 | (0.654)", "0.00 | 0.00 | 0.000 | (0.436)", "0.25 | 0.41 | 0.026 | 0.263", "0.50 | 0.82 | 0.101 | 0.120", "0.75 | 1.23 | 0.221 | 0.030", "1.00 | 1.64 | 0.374 | 0.000", "1.54 | 2.53 | (0.679) | 0.148", "2.08 | 3.41 | – | 0.609", "2.62 | 4.30 | – | 1.408", "3.18 | 5.22 | – | 2.608"]}, "host_crystal": {"primitive_cell_Å": ["3.1839 0.0000 0.0000", "-1.5920 2.7574 0.0000", "0.0000 0.0000 5.1846"], "supercell_matrix": [[3, -1, 1], [-2, -3, 2], [1, -2, -2]], "nearest_image_Å": 12.6, "means_over_directions_in_r²SCAN": {"optical_permittivity": 5.43, "static_permittivity": 9.95, "mean_longitudinal_optical_phonon_meV": 91}, "masses_of_one_band_and_valley_in_HSE06": {"electron": {"density_of_states": 0.2, "harmonic_mean": 0.2}, "hole": {"density_of_states": 1.4, "harmonic_mean": 0.51}}}, "notes_on_the_results": {"notes_with_values_in_HSE06_unless_they_name_another_method": ["This In_Ga–v_Ga(-2) lies 0.02 eV above the lowest that was found at that charge. The level between the two charges' lowest states is at 1.85 eV from the valence band's edge.", "In HSE06 the carrier changes its orbital on the defect between the minima. The curves keep to one orbital, so barriers beyond that change are less sure.", "In r²SCAN the carrier moves to other atoms on the way to the conduction band, and the curves follow it. Its first orbital might give a lower barrier."]}, "run_times": ["HSE06 relaxation and search for lower electronic states in our DFT code, 3 runs (155 atoms): 21 to 40 s each on one H100.", "HSE06 in our DFT code: both charges' relaxations, the points of both curves, and the searches for lower electronic states (155 atoms): 200 s on one H100.", "HSE06 relaxation of the perfect supercell, and band edges in the primitive cell, in our DFT code (156 atoms): 19 s on one H200.", "HSE06 electron–phonon couplings with the band edges in our DFT code (155 atoms): 152 s on one H100.", "DD-r²SCAN in our DFT code: both charges' relaxations, the points of both curves, and the searches for lower electronic states (155 atoms): 256 s on one H100.", "DD-r²SCAN relaxation of the perfect supercell, and band edges in the primitive cell, in our DFT code (156 atoms): 17 s on one H200.", "HISS in our DFT code: both charges' relaxations, the points of both curves, and the searches for lower electronic states (155 atoms): 239 s on one H100.", "HISS relaxation of the perfect supercell, and band edges in the primitive cell, in our DFT code (156 atoms): 28 s on one H200.", "r²SCAN in our DFT code: both charges' relaxations, the points of both curves, and the searches for lower electronic states (155 atoms): 1,175 s on 32 vCPUs (AMD EPYC 9755).", "r²SCAN relaxation of the perfect supercell, and band edges in the primitive cell, in our DFT code (156 atoms): 12 s on one H200."]}